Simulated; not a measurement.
{"formula": "ScZr9O20", "space_group": "P1", "property": "magnetic ground state among collinear orders", "method": {"name": "r²SCAN", "program": "dft", "known_error": "On oxides and halides that come out as metals without a U in our tests, it told rightly whether a magnet has a net moment or is an antiferromagnet in 25 of 44, and gave moments to 32 of 38 that have no magnetic order. Its competing phases and elements may have used one too. Put on one zero, their energies agreed within 0.13 meV per atom in nine of ten, but about one magnetic run in fifty ended in another state."}, "notes": ["The moments are spins alone, and a site's is that within a sphere whose radius is about 0.4 of its atom's shortest bond.", "A label such as O3 counts that element's sites, in the structure's order.", "Without a U, r²SCAN can turn an insulating oxide or halide with moments into a metal.", "r²SCAN can give a metal moments that are too large, or that the real one lacks, and can choose the wrong order."], "caution": "Some of these results are doubtful; see the notes after them.", "structure": {"cell": {"a": 6.317, "b": 7.281, "c": 8.083, "alpha": 77.34, "beta": 75.37, "gamma": 72.56}, "sites": [["Sc", "1a", -0.0025, 0.0017, 0.0007], ["Zr", "1a", 0.0001, 0.4991, 0.9997], ["Zr", "1a", 0.198, 0.8005, 0.6092], ["Zr", "1a", 0.2003, 0.2989, 0.6042], ["Zr", "1a", 0.3889, 0.6061, 0.1983], ["Zr", "1a", 0.397, 0.0996, 0.1947], ["Zr", "1a", 0.6014, 0.8979, 0.8045], ["Zr", "1a", 0.6075, 0.3958, 0.8028], ["Zr", "1a", 0.7957, 0.1985, 0.3935], ["Zr", "1a", 0.7944, 0.7019, 0.3979], ["O", "1a", 0.0223, 0.6681, 0.1668], ["O", "1a", 0.0728, 0.2258, 0.1479], ["O", "1a", 0.1063, 0.076, 0.4662], ["O", "1a", 0.1841, 0.6225, 0.4424], ["O", "1a", 0.2178, 0.4818, 0.762], ["O", "1a", 0.291, 0.0171, 0.731], ["O", "1a", 0.319, 0.8822, 0.0592], ["O", "1a", 0.381, 0.4199, 0.0394], ["O", "1a", 0.4108, 0.2731, 0.362], ["O", "1a", 0.4753, 0.8244, 0.3409], ["O", "1a", 0.5203, 0.6747, 0.6605], ["O", "1a", 0.5821, 0.2282, 0.6352], ["O", "1a", 0.6117, 0.0879, 0.9556], ["O", "1a", 0.6794, 0.6187, 0.9413], ["O", "1a", 0.7057, 0.4814, 0.2653], ["O", "1a", 0.7774, 0.0161, 0.2392], ["O", "1a", 0.8126, 0.8778, 0.5622], ["O", "1a", 0.8867, 0.4246, 0.538], ["O", "1a", 0.9259, 0.279, 0.8583], ["O", "1a", 0.9764, 0.8208, 0.8432]], "relaxed_in": "r²SCAN", "starting_structure": "a calculated one from the Materials Project"}, "values": {"magnetic_order": "ferromagnetic", "kind_of_order_is_decided_in_this_method": false, "net_moment_μB_per_formula_unit": 1.0, "magnetisation_T": 0.034, "site_moments_μB": {"O3": 0.1, "O4": 0.1, "O5": 0.04, "O6": 0.04, "O9": 0.07, "O10": 0.07, "O11": 0.06, "O12": 0.06, "O15": 0.04, "O16": 0.05, "O17": 0.09, "O18": 0.09}, "spin_polarisation_at_fermi_level_percent": -78, "whole_band_gap_of_the_insulating_spin_eV": 4.68, "list_of_orders": [{"order": "parallel spins", "energy_meV_per_magnetic_atom": 0}, {"order": "no moments", "energy_meV_per_magnetic_atom": 2.8}]}, "ground_state": {"method": "r²SCAN", "program": "dft", "energy_above_hull_meV_per_atom": 74}, "notes_on_the_results": {"notes": ["By their coarse meshes of k-points, the list's energies can be several meV off.", "The polarisation is averaged over about 0.1 eV, and is negative since it favours the minority spin.", "The magnetic order is undecided, since the lowest states are too close to rank with confidence. One of them has no moments, and the values are for another.", "This is the lowest state found from 12 collinear starts. The list's distances and energies, per magnetic atom, are from rougher runs with fewer k-points, on the structure relaxed from parallel spins. With the two compared states relaxed and with the full k-points, the best other state lies 1.9 meV per magnetic atom higher. The atoms that count as magnetic here are 45% of the O.", "The ground state's Fermi level lies about 0.2 eV below a gap of about 4.4 eV, with 1 hole between them for every 30 atoms. A functional without exact exchange, or a high symmetry, can spread out a carrier that the real crystal traps. It is a half-metal, with its gap in the majority spin. The polarisation's average reaches an edge of that gap, so the polarisation isn't a half-metal's 100% in the other spin, and the crystal may only be near one."]}}